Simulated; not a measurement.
{"formula": "Bi2WO6", "space_group": "Aea2", "property": "relaxed structure and ground state", "method": {"name": "PBE", "program": "dft", "in_general": "The crystal is relaxed with density functional theory in a plane-wave PAW code, using PBE, a GGA functional, with spin. DFT starts from a learned potential's guess (PET-MAD or PET-OMat) where that lies near the starting structure, and from the starting structure too where the guess goes far. A few collinear magnetic orders are tried wherever a moment survives, and the relaxation keeps the starting symmetry unless such an order lowers it. All this is at 0 K, for perfectly ordered crystals, without zero-point energy, spin–orbit coupling, a Hubbard U or long-range dispersion forces.", "caveats": ["Spin–orbit coupling, which is left out, may narrow this gap. In our tests on 266 insulators with bismuth, pooled over methods from PBE and r²SCAN to hybrids and G₀W₀, it took 0.45 eV off the gap in the median, and up to 1.7."]}, "structure": {"cell": {"a": 5.567, "b": 16.847, "c": 5.616}, "sites": [["Bi", "8b", 0.0272, 0.1741, 0], ["W", "4a", 0, 0, 0.4525], ["O", "8b", 0.0884, 0.1043, 0.3732], ["O", "8b", 0.2347, 0.2501, 0.7132], ["O", "8b", 0.2392, 0.4764, 0.1564]], "relaxed_in": "PBE", "starting_structure": "a measured one from the Crystallography Open Database", "before_relaxation": {"space_group": "Pca2_1", "cell": {"a": 5.434, "b": 16.432, "c": 5.456}, "sites": [["Bi", "4a", 0.0141, 0.0747, 0], ["Bi", "4a", 0.0261, 0.5803, 0.488], ["W", "4a", 0.0016, 0.7512, 0.015], ["O", "4a", 0.045, 0.1388, 0.595], ["O", "4a", 0.071, 0.6435, 0.078], ["O", "4a", 0.205, 0.7651, 0.771], ["O", "4a", 0.212, 0.265, 0.848], ["O", "4a", 0.238, 0.999, 0.282], ["O", "4a", 0.241, 0.5032, 0.773]]}}, "values": {"volume_Å3_per_atom": 14.63, "density_g_per_cm3": 8.8, "formation_energy_eV_per_atom": -1.703, "band_gap_eV": 2.37, "least_direct_gap_eV": 2.37, "magnetic_order": "none"}, "measured": ["The calculation began from the structure of COD 2108252 (Okudera et al., Acta Crystallographica B, 2018, doi:10.1107/S2052520618006133)."], "notes_on_the_results": {"notes": ["Relaxed Bi₂WO₆: space group Aea2, 18 atoms in the primitive cell, 14.63 Å³ per atom, 8.80 g/cm³", "The crystal began in space group Pca2_1 with 36 atoms in the primitive cell, and ended within 0.03 Å of this higher symmetry.", "Neighbours: Bi has 6 O at 2.20 to 2.62 Å [1 more O at 3.13 Å]. W has 6 O (2 at 1.80, 2 at 1.88 and 2 at 2.24 Å) [WO₆ octahedron, uneven bonds, angles 80 to 101°]. O1 has 1 W at 1.88 Å and 2 Bi at 2.43 and 2.54 Å. O2 has 4 Bi at 2.20 to 2.62 Å. O3 has 2 W at 1.80 and 2.24 Å (156° apart). The shortest Bi–Bi distance is 3.75 Å, Bi–W 3.88 Å and W–W 3.95 Å.", "DFT ends in this structure both from the starting structure and from a learned potential's guess.", "Formation energy: −1.703 eV per atom, from rhombohedral Bi (space group R-3m), bcc W (space group Im-3m) and O₂ molecules.", "Magnetism: no moments survive from a start with parallel spins.", "Band gap (PBE): 2.37 eV, direct, at the zone-boundary point k = (0, 1, 0). Spin–orbit coupling, which is left out, may narrow this gap. In our tests on 266 insulators with bismuth, pooled over methods from PBE and r²SCAN to hybrids and G₀W₀, it took 0.45 eV off the gap in the median, and up to 1.7. Here k is in the reciprocal axes of the conventional cell."]}, "run_times": {"this_calculation": ["The learned potential PET-MAD, first guess at the structure, which DFT may not use (36 atoms): 10 s on 4 vCPUs (AMD EPYC).", "PBE single point, 4 runs: from 16 s (18 atoms, 36 k-points, spin-polarised) to 51 s (36 atoms, 18 k-points, spin-polarised) on 4 vCPUs (AMD EPYC), summing to 2.3 min.", "PBE relaxation, 3 runs (36 atoms): from 27 s (100 k-points, 2 steps) to 35 s (18 k-points, 12 steps) on 16 vCPUs (AMD EPYC), summing to 92 s.", "PBE relaxation, 2 runs: 9 s (18 atoms, 36 k-points, 2 steps) and 63 s (36 atoms, 12 k-points, 9 steps) on 4 vCPUs (AMD EPYC).", "PBE single point with band energies, 2 runs (18 atoms, 36 k-points): 8 s (bands at 4 k-points) and 34 s (bands at 44 k-points) on 4 vCPUs (AMD EPYC).", "Together these used 42 vCPU-minutes."]}}